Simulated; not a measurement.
{"step": "N(CH3)3* → CH3N(CH2)CH3* + H*", "face": "CoAl(110)", "about": "Part of a network of reactions for the thermal atomic layer deposition of CoAl on itself. The slab was cut from the crystal at rev-vdW-DF2's lattice (a = 2.839 Å), and is 6.2 Å thick, with its lowest 50% of atoms held and Al and Co outermost. It's the face that NiAl and RhAl have lowest in rev-vdW-DF2, and its surface energy is 5% above that of CoAl's own lowest, (210), at the middle of the film's range of chemical potentials. In rev-vdW-DF2's tests of this slab with Cl, CO and an adatom, a finer k-mesh than the energies' moved an energy of adsorption by up to 0.02 eV (0.8%), a wider cell (where the site was the same) by 0.006 eV (0.3%), and more held layers by 0.04 eV (1.9%), where the percentages are of those energies' mean size. The clean slab has no moment in rev-vdW-DF2, but r²SCAN+rVV10 has a magnetic state that is 41 meV an atom lower, which isn't used.", "method": "Plane-wave PAW DFT in our DFT code. rev-vdW-DF2 made the structures and vibrations, from starts that learned potentials proposed, and r²SCAN+rVV10, optB88-vdW and RPBE are single points on those structures. optB88-vdW is close kin to rev-vdW-DF2, so their agreement shows little, and RPBE has no dispersion, so it binds large fragments too weakly. A star marks what is adsorbed. Each fragment is alone in its cell on a clean face, where a film that grows is crowded and rough. Energies are electronic, with no zero-point energy unless they say so. The slab is Al32Co32, with its lowest 32 atoms held, in a cell of 0.91 nm² by 22.5 Å, with a dipole correction. Its k-mesh is 2×2 shifted for structures and 3×3 shifted for energies, which are extrapolated from a Gaussian smearing of 0.2 eV. Each energy had a search for lower electronic states. rev-vdW-DF2's also tested for a magnet, and the other methods have spin only where it found one. Wavenumbers are with the slab held still, so by the reduced mass the stretch of a bond to one of its atoms is too low, by up to about half where that atom is much the lighter. Reactants and products are each at their lowest found, and apart, from runs that aren't among those timed here. Free molecules and solids were relaxed in rev-vdW-DF2 too, in cells and meshes of their own, and each method has one cutoff for them and the slab. Atoms count as bonded within 1.22 times the sum of their covalent radii plus 0.1 Å, and hollows of different stacking aren't told apart.", "search": "The learned potential PET-MAD began 18 scans and 40 guesses with the bonds half made, and refined the lowest, which it also tried at 24 other places. Another learned potential climbed from 32 copies of the lowest tops. DFT tried 3 of the lowest paths, and a lower one may exist. Moves between sites and conformers are taken to be faster than the step. One calculator jumped between all these structures, which is the likely cause of any warning on its trajectory's energy.", "known_errors": ["Against 15 barriers of small molecules on Ru, Rh, Ir and NiAl, derived from measurements (three are those of functionals that match molecular beams, one of them RPBE), the mean absolute error was 0.41 eV (46% of the mean size) in rev-vdW-DF2, 0.50 (55%) in r²SCAN+rVV10, 0.35 (39%) in optB88-vdW and 0.16 (18%) in RPBE. On average rev-vdW-DF2 put the 7 from the gas 0.56 eV (77%) too low, the 5 splittings on the surface 0.29 eV (31%) too low and the 3 recombinations 0.28 eV (22%) too high. In rev-vdW-DF2, 29 differences between them of over 0.2 eV (0.87 on average) were 58% off, and 86% had the right sign. So rev-vdW-DF2 missed our pass mark (0.2 eV and 25%, with differences under 50% off and 85% right in sign). RPBE met it. Trends between faces are barely tested. No measured case had a halogen, a precursor or a large ligand, or was on Mo or a silicide.", "A random 162 steps were searched again on PET-MAD alone, about three times as hard and from another seed. In rev-vdW-DF2 its top was over 0.1 eV lower (about 14% of a typical barrier) in 24, and that much higher in 11. Only 10 of the lower ones were converged saddles that lead to the products, and those were at most 0.5 eV lower.", "As a test of the program alone, VASP made r²SCAN+rVV10 single points on the same structures for 1099 steps of smaller fragments without spin. Its barriers differed from our DFT code's by a mean 0.004 eV (0.6% of their mean size), and by at most 0.03."], "outcome": "The top is a saddle that was converged on DFT's forces, with a negative curvature along its mode. DFT relaxations from its two sides gave the structures before and after it. Those could stop at 0.05 eV/Å, so either may be a shelf and no true minimum.", "top_above_the_reactants_eV": {"rev-vdW-DF2": 0.56, "r²SCAN+rVV10": 0.46, "optB88-vdW": 0.69, "RPBE": 0.8, "range": "0.34 eV, 54% of their mean size (0.23 eV without RPBE)"}, "top_above_the_free_molecule_eV": {"rev-vdW-DF2": -0.37, "r²SCAN+rVV10": -0.51, "optB88-vdW": -0.33, "RPBE": 0.73, "range": "1.24 eV, 256% of their mean size (0.18 eV without RPBE)", "signs": "differ, but only by RPBE's"}, "reaction_energy_eV": {"rev-vdW-DF2": -0.44, "r²SCAN+rVV10": -0.64, "optB88-vdW": -0.25, "RPBE": -0.1, "range": "0.54 eV, 151% of their mean size (0.39 eV without RPBE)", "signs": "agree"}, "rates": {"about": "By transition-state theory, at kT/h over the highest in free energy of the top and the two sides, with no tunnelling, diffusion or count of equivalent paths. Where two fragments meet, a constant is per site, and is to be multiplied by both coverages. The adsorbate's atoms vibrate harmonically on a rigid slab, with imaginary modes and those under 50 cm⁻¹ raised to that, which understates the entropy of what is loosely bound.", "°C": [200, 300, 400], "forward": {"rev-vdW-DF2_zero_point_change_to_the_top_eV": -0.16, "rev-vdW-DF2_prefactor_over_the_top_at_300_°C_per_s": "1.5e+12", "log10_rate_constant_per_s": {"rev-vdW-DF2": [7.8, 8.6, 9.2], "r²SCAN+rVV10": [8.9, 9.5, 10.0], "optB88-vdW": [6.5, 7.5, 8.2], "RPBE": [5.2, 6.5, 7.4], "range": [3.7, 3.0, 2.6], "range_without_RPBE": [2.4, 2.0, 1.8]}}, "backward": {"rev-vdW-DF2_zero_point_change_to_the_top_eV": 0.06, "rev-vdW-DF2_prefactor_over_the_top_at_300_°C_per_s": "1.1e+13", "log10_rate_constant_per_s": {"rev-vdW-DF2": [1.8, 3.8, 5.2], "r²SCAN+rVV10": [0.7, 2.9, 4.4], "optB88-vdW": [2.4, 4.3, 5.6], "RPBE": [2.8, 4.6, 5.9], "range": [2.1, 1.7, 1.5], "range_without_RPBE": [1.7, 1.4, 1.2]}}, "from_the_gas": {"about": "Of an ideal gas that is trapped at every collision, and then either leaves or takes this step, on 15 sites a nm².", "collisions_per_site_and_s_at_10_Pa": [11000.0, 9500.0, 8800.0], "log10_chance_per_collision": {"rev-vdW-DF2": [-0.2, -0.6, -1.0], "r²SCAN+rVV10": [0.0, -0.1, -0.3], "optB88-vdW": [-0.5, -1.0, -1.3], "RPBE": [-11.6, -10.2, -9.2], "range": [11.6, 10.1, 8.9], "range_without_RPBE": [0.5, 0.9, 1.0]}}}, "in_rev-vdW-DF2": {"apart": {"N(CH3)3*": "N to 1 Al", "CH3N(CH2)CH3*": "C to 1 Al and 2 Co; H to 1 Co; N to 1 Al", "H*": "H to 2 Co"}, "along_the_path": {"before": {"eV_against_the_top_on_the_structures_mesh": -0.58, "parting_C1–H4_Å": 1.1, "bonded": "N to 1 Al"}, "top": {"eV_against_the_top_on_the_structures_mesh": 0.0, "parting_C1–H4_Å": 1.44, "bonded": "C to 1 Co; H to 1 Co; N to 1 Al"}, "after": {"eV_against_the_top_on_the_structures_mesh": -0.67, "parting_C1–H4_Å": 2.36, "bonded": "C to 1 Co; H to 1 Al and 2 Co; N to 1 Al"}}, "at_the_top": {"bonds_to_the_slab_Å": {"C1–Co(s)": [2.19], "H4–Co(s)": [1.56], "N5–Al(s)": [2.18]}, "own_bonds_Å": {"C1–N5": 1.49, "N5–C6": 1.48, "N5–C10": 1.48}, "bader_charge_e": -0.36, "bader_charges_e": {"C1": 0.1, "N5": -1.1, "C6": 0.28, "C10": 0.29}, "work_function_eV": {"clean": 5.0, "with_it": 3.79}, "d_band_centre_of_the_bonded_atoms_when_clean_eV": -0.72, "largest_move_of_a_slab_atom_Å": 0.2, "wavenumbers_cm-1": "915i 75 102 108 185 199 255 300 355 418 433 506 680 772 801 965 1002 1048 1072 1123 1167 1223 1231 1381 1399 1416 1422 1432 1440 1443 1757 2891 2907 2931 2958 2984 3008 3014 3037", "structure_Å": "C1 0.00 0.00 2.09; H2 0.47 -0.69 2.81; H3 0.45 0.99 2.22; H4 0.06 -1.01 1.07; N5 -1.47 0.06 2.28; C6 -1.96 -1.16 2.96; H7 -1.63 -2.05 2.41; H8 -3.06 -1.15 2.98; H9 -1.57 -1.20 4.00; C10 -1.89 1.25 3.05; H11 -1.47 1.22 4.07; H12 -2.99 1.28 3.09; H13 -1.54 2.16 2.53; Co(s) 0.48 0.00 -0.05; Al(s) -2.03 0.09 0.18"}}, "notes": ["No barrier was sought between the gas and its adsorbed state."], "run_times": ["a search for a fragment's poses with the learned potential PET-MAD (77 atoms): 309 s on 16 vCPUs (AMD EPYC).", "a search for a step's saddles with the learned potential PET-MAD (77 atoms): 880 s on 16 vCPUs (AMD EPYC).", "rev-vdW-DF2 search for a saddle and its ends in our DFT code, with the learned potential PET-MAD choosing the steps (77 atoms): 649 s on 16 vCPUs (AMD EPYC).", "rev-vdW-DF2 relaxation of a slab in our DFT code (64 atoms): 17 s on 16 vCPUs (AMD EPYC).", "rev-vdW-DF2 single point on a slab in our DFT code, with a search for lower electronic states, 3 runs (64 to 77 atoms): 11 to 386 s each on 16 vCPUs (AMD EPYC).", "r²SCAN+rVV10 single point on a slab in our DFT code, with a search for lower electronic states, 2 runs (64 to 77 atoms): 62 to 146 s each on 16 vCPUs (AMD EPYC).", "optB88-vdW single point on a slab in our DFT code, with a search for lower electronic states, 2 runs (64 to 77 atoms): 23 to 26 s each on 16 vCPUs (AMD EPYC).", "RPBE single point on a slab in our DFT code, with a search for lower electronic states, 2 runs (64 to 77 atoms): 15 to 38 s each on 16 vCPUs (AMD EPYC).", "searches for saddles and their ends with a learned potential, and not DFT (77 atoms): 14 s on one shared H100.", "rev-vdW-DF2 force constants of an adsorbate by finite differences in our DFT code, 3 runs (77 atoms): 268 to 397 s each on 16 vCPUs (AMD EPYC)."]}